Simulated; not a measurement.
{"formula": "Hf2Zr3Rh3", "space_group": "Immm", "property": "optical response and colour of a metal", "method": {"name": "r²SCAN", "program": "dft", "known_error": "In our tests on 21 metals, its reflectance near 633 nm missed the measured one by 4 percentage points in the median, but by 19 to 28 in copper, TiN and AuAl₂, and in an earlier test by 38 in VN."}, "notes": ["The spectrum is that of independent particles, without local fields or spin–orbit coupling. The free electrons' damping isn't calculated, but taken as 0.1 eV. The transitions between bands are smeared by 0.1 eV, and their lifetimes, which would smooth peaks and dips, are left out.", "A reflectance is a flat surface's at normal incidence, and the colour is that of its mirror reflection in daylight. They and ε are means over polarisations. The film is free-standing and has that mean ε, and the sunlight is AM1.5G. The sphere is far smaller than the wavelength, and a value for a range is a mean over photon energy. The dip is the lowest clear local minimum from 390 to 750 nm, and its place is only rough.", "The lowest plasmon is taken as the first energy at which ε₁ rises through zero with an ε₂ under 2, or under 5 if that zero is sharp. The strongest peak of energy loss can lie far higher. Over 8 eV ε₁ often grazes zero, so the plasmon can be many eV wide, and another zero could have counted. Its energy hasn't been tested against measurement."], "structure": {"cell": {"a": 3.407, "b": 4.729, "c": 18.511}, "sites": [["Hf", "4i", 0, 0, 0.2383], ["Zr", "2a", 0, 0, 0], ["Zr", "4j", 0.5, 0, 0.3806], ["Rh", "2c", 0.5, 0.5, 0], ["Rh", "4j", 0.5, 0, 0.1197]], "relaxed_in": "r²SCAN", "starting_structure": "a calculated one from the Alexandria database"}, "values": {"unscreened_plasma_energy_of_free_electrons_eV": 3.95, "least_unscreened_plasma_energy_over_polarisations_eV": 2.75, "polarisation_of_plasmon_and_onset": "along a", "lowest_plasmon_eV": 12.61, "interband_onset_eV": null, "reflectance_percent": {"450 nm": 46, "550 nm": 55, "633 nm": 61, "650 nm": 61}, "permittivity_at_633_nm": {"ε1": -6.5, "ε2": 20}, "dip_in_reflectance": {"wavelength_nm": 400, "reflectance_percent": 44}, "interband_ε2": {"0.5 eV": 84, "0.75 eV": 54, "1 eV": 44, "1.25 eV": 39, "1.5 eV": 32, "2 eV": 19, "3 eV": 13, "5 eV": 11}, "plasmonic_quality_−ε1/ε2_at_633_nm": 0.33, "colour_CIELAB": {"L*": 79, "a*": 1, "b*": 9, "C*": 10}, "sunlight_absorbed_by_an_opaque_piece_percent": 38, "daylight_through_a_10_nm_film_percent": 26, "width_of_hyperbolic_range_eV": 0.0, "absorption_of_a_small_sphere_in_water_um2_per_um3": {"400 to 700 nm": 17, "700 to 1350 nm": 4.2}, "mean_interband_ε2_from_800_to_2500_nm": 47}, "ground_state": {"method": "r²SCAN", "program": "dft", "energy_above_hull_meV_per_atom": 100, "magnetic_order": "none"}, "notes_on_the_results": {"notes": ["The free electrons' plasma energy is 3.95 eV (4.9 along a, 4.0 along b and 2.8 along c). The plasmon is given for light polarised along a, where the crystal conducts best. That polarisation's ε₁ first rises through zero at 2.66 eV, but with an ε₂ of 11 that is too damped to count as a plasmon. The lowest zero that is sharp, or has little loss, is the plasmon at 12.61 eV.", "Up to 8 eV, the mean ε₂ of the transitions between bands has a local peak of 16 at 3.9 eV. For light polarised along a, the ε₂ of the transitions between bands is already over 1 at 0.3 eV, the lowest energy that is looked at, so no onset is given. A clear window, in which it stays under 1 just above the plasmon, is looked for only where the plasmon lies under 5 eV.", "At 633 nm, depending on the polarisation, it reflects 64% along a, 58% along b and 60% along c, a contrast of 6 points.", "The absorption of a small sphere of it in water has no strong, clear peak between 0.5 and 5 eV, but rises to 47 μm² per μm³ by 5 eV. The sphere's plasmon needs ε₁ near −3.5 and a small ε₂.", "From 3.97 eV to 4.22 eV, ε₁ is negative for one polarisation and positive for another, and that is the widest of several such stretches. But to count as hyperbolic it has to be larger in size than ε₂ in both, and no such range is 0.05 eV wide. Within that stretch it comes nearest at 4.05 eV, where ε is 0.86 + 14i along a, −0.92 + 15i along b and −0.16 + 16i along c."]}, "run_times": {"this_property": ["r²SCAN single point with independent-particle optics (8 atoms, 405 k-points, 157 bands, k·p interpolation between the k-points): 5.4 min on 4 vCPUs (Intel Xeon)."]}}